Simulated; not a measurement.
{"formula": "SrFeRuAs2", "space_group": "I-4m2", "property": "orbital make-up of the electronic states", "method": {"name": "r²SCAN, with Löwdin's projections of the states", "program": "our DFT code", "known_error": "In our tests on 61 crystals, our DFT code and VASP agreed within 0.05 eV on a centre and 1 point on a share nine times in ten, but another choice of orbitals often changes a share by 10 to 60% of itself, and typically moves a centre by 0.1 eV, or by 0.3 for an early metal's d and 0.7 for a metal's p."}, "notes": ["Our DFT code projects the states on free atoms' orbitals, made orthogonal by Löwdin's method, and our own script averages over energy, so counts and shares are approximate.", "A shell's centre is the mean energy of the middle 80% of its filled states, over all its element's atoms, and its marks are the means around their 10% and 90% points. Its count includes its share of the bonds, so a formally empty shell has one too.", "Energies are from the Fermi level, and states are counted down to −12 eV, or −17 for As 4s and As 4p. A shell may have gaps between its marks, so its centre is a mean and needn't be a level. Weight in a distant band can pull a mark far out, and the centre too.", "Densities of states are of both spins, and are converged to about 5%, except beside narrow peaks and in dips. Those at the Fermi level are averaged over about 0.1 eV, so beside a steep edge they take in its tail.", "The rest of the states lies in shells that aren't named, such as most elements' outer s, or in no orbital, as between the atoms. Most metals' empty p shells aren't projected on, so their neighbours' counts and shares take in part of that weight.", "The empty d shell of Sr is projected on for the shares, and not for the counts.", "The d shell of Sr is wide enough to take in part of the neighbours' states, so its weight at the Fermi level can be too high.", "The remaining notes are on the crystal's structure and ground state.", "r²SCAN puts the magnetic metals Cr, Fe and Co too low in energy beside many of their compounds, so one that has been made can seem unstable, most of all where that element is among its competing phases.", "r²SCAN can give a metal moments that are too large, or that the real one lacks, and can choose the wrong order."], "structure": {"cell": {"a": 3.999, "c": 12.346}, "sites": [["Sr", "2a", 0, 0, 0], ["Fe", "2c", 0, 0.5, 0.25], ["Ru", "2d", 0, 0.5, 0.75], ["As", "4e", 0, 0, 0.3612]], "relaxed_in": "r²SCAN", "starting_structure": "a calculated one from the Open Quantum Materials Database"}, "values": {"filled_shells": {"Fe 3d": {"electrons_per_atom": 6.7, "centre_eV": -2.95, "lower_mark_eV": -4.9, "upper_mark_eV": -0.7}, "Ru 4d": {"electrons_per_atom": 7.5, "centre_eV": -2.69, "lower_mark_eV": -5.2, "upper_mark_eV": -0.7}, "As 4s": {"electrons_per_atom": 1.7, "centre_eV": -11.86, "lower_mark_eV": -12.5, "upper_mark_eV": -7.5}, "As 4p": {"electrons_per_atom": 4.0, "centre_eV": -4.0, "lower_mark_eV": -5.7, "upper_mark_eV": -1.4}}, "states_at_the_fermi_level_per_eV_per_atom": 0.2, "mean_states_per_eV_per_atom_in_ranges_from_the_fermi_level": {"−1.5 to 0 eV": 0.67, "−0.3 to 0 eV": 0.4, "0 to 0.3 eV": 0.32, "0 to 1.5 eV": 0.69}, "shares_at_the_fermi_level_percent": {"Ru 4d": 41, "Fe 3d": 26, "As 4p": 18, "Sr 4d": 8, "As 4s": 2, "the rest": 5}, "states_at_the_fermi_level_per_eV_per_atom_of_its_element": {"Sr 4d": 0.081, "Fe 3d": 0.26, "Ru 4d": 0.41, "As 4s": 0.01, "As 4p": 0.089}}, "ground_state": {"method": "r²SCAN", "program": "our DFT code", "energy_above_hull_meV_per_atom": 59, "magnetic_order": "antiferromagnetic"}, "notes_on_the_results": {"notes": ["Within 1.5 eV of the Fermi level the density of states, per eV and atom and averaged over about 0.1 eV, is highest (1.17) at +0.65 eV. Within 1.5 eV of the Fermi level it is lowest (0.18) at +0.05 eV."]}, "run_times": {"this_property": ["Our DFT code, r²SCAN single point with density of states, 2 runs (10 atoms, 7×7×7 k-mesh, 2,028-point k-mesh for the density of states, spin-polarised): 2.2 to 2.7 min each on 16 vCPUs (AMD EPYC).", "Of these, the runs added for the analysis of the shells (methods run: r²SCAN) used 43 vCPU-minutes.", "Of these, the runs added for the analysis of the Fermi level (methods run: r²SCAN) used 36 vCPU-minutes.", "A calculation may also rest on runs that weren't added for it."]}}